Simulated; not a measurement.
{"formula": "Sr2PbTiO6", "space_group": "P2_1/c", "property": "Bader charges", "method": {"name": "r²SCAN, with Bader's analysis of the density", "program": "our DFT code", "known_error": "In our tests on over 100 crystals, our DFT code's and VASP's mean charges of an element differed by 0.01 e in the median, and by about 0.3 e at most, in perchlorates, where our DFT code's match a calculation with all the electrons."}, "notes": ["A Bader charge is not an oxidation state: in a salt it's usually smaller, and in an alloy it also counts how the atoms share the space.", "Our own script averages the atoms' charges, and gives any maximum of the density on a bond between two like atoms of a non-metal or metalloid to those atoms.", "The values leave out spin–orbit coupling.", "The remaining notes are on the crystal's structure and ground state.", "The gap in r²SCAN is typically 20 to 30% too narrow, by our tests."], "values": {"mean_charges_e": {"Sr": 1.63, "Pb": 2.14, "Ti": 2.34, "O": -1.29}, "mean_basin_volumes_Å3": {"Sr": 16.0, "Pb": 13.1, "Ti": 6.8, "O": 13.4}}, "structure": {"cell": {"a": 5.717, "b": 5.737, "c": 9.888, "beta": 125.14}, "sites": [["Sr", "4e", 0.2563, 0.0298, 0.7503], ["Pb", "2a", 0, 0, 0], ["Ti", "2d", 0.5, 0, 0.5], ["O", "4e", 0.1936, 0.0147, 0.2623], ["O", "4e", 0.2639, 0.7049, 0.0353], ["O", "4e", 0.3337, 0.2277, 0.0372]], "relaxed_in": "r²SCAN", "starting_structure": "a calculated one from the Alexandria database"}, "ground_state": {"method": "r²SCAN", "program": "our DFT code", "energy_above_hull_meV_per_atom": 33, "magnetic_order": "none"}, "run_times": {"this_property": ["Our DFT code, r²SCAN single point with Bader charges (20 atoms, 150 k-points): 12 s on 16 vCPUs (Intel Xeon)."]}}